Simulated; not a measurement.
{"formula": "MgPd14Pt", "space_group": "P4/mmm", "property": "orbital make-up of the electronic states", "method": {"name": "r²SCAN, with Löwdin's projections of the states", "program": "our DFT code", "known_error": "In our tests on 61 crystals, our DFT code and VASP agreed within 0.05 eV on a centre and 1 point on a share nine times in ten, but another choice of orbitals often changes a share by 10 to 60% of itself, and typically moves a centre by 0.1 eV, or by 0.3 for an early metal's d and 0.7 for a metal's p."}, "notes": ["Our DFT code projects the states on free atoms' orbitals, made orthogonal by Löwdin's method, and our own script averages over energy, so counts and shares are approximate.", "A shell's centre is the mean energy of the middle 80% of its filled states, over all its element's atoms, and its marks are the means around their 10% and 90% points. Its count includes its share of the bonds, so a formally empty shell has one too.", "Energies are from the Fermi level, and states are counted down to −12 eV. A shell may have gaps between its marks, so its centre is a mean and needn't be a level. Weight in a distant band can pull a mark far out, and the centre too.", "Densities of states are of both spins, and are converged to about 5%, except beside narrow peaks and in dips. Those at the Fermi level are averaged over about 0.1 eV, so beside a steep edge they take in its tail.", "The rest of the states lies in shells that aren't named, such as most elements' outer s, or in no orbital, as between the atoms. Most metals' empty p shells aren't projected on, so their neighbours' counts and shares take in part of that weight.", "These states are calculated without spin–orbit coupling, which would split Pt 5d.", "The remaining notes are on the crystal's structure and ground state.", "The magnetic orders were compared without spin–orbit coupling, which is strong on Pt, and can change which is lowest."], "caution": "The crystal's structure or ground state is in some doubt; see the notes after the results.", "structure": {"cell": {"a": 5.52, "c": 7.879}, "sites": [["Mg", "1a", 0, 0, 0], ["Pd", "1b", 0, 0, 0.5], ["Pd", "1d", 0.5, 0.5, 0.5], ["Pd", "2e", 0, 0.5, 0.5], ["Pd", "2f", 0, 0.5, 0], ["Pd", "8r", 0.2499, 0.2499, 0.2489], ["Pt", "1c", 0.5, 0.5, 0]], "relaxed_in": "r²SCAN", "starting_structure": "a calculated one from the Alexandria database"}, "values": {"filled_shells": {"Pd 4d": {"electrons_per_atom": 9.3, "centre_eV": -2.57, "lower_mark_eV": -4.6, "upper_mark_eV": -0.6}, "Pt 5d": {"electrons_per_atom": 8.9, "centre_eV": -3.04, "lower_mark_eV": -5.1, "upper_mark_eV": -0.5}}, "states_at_the_fermi_level_per_eV_per_atom": 1.22, "mean_states_per_eV_per_atom_in_ranges_from_the_fermi_level": {"−1.5 to 0 eV": 1.67, "−0.3 to 0 eV": 1.59, "0 to 0.3 eV": 0.97, "0 to 1.5 eV": 0.43}, "shares_at_the_fermi_level_percent": {"Pd 4d": 87, "Pt 5d": 7, "the rest": 6}, "states_at_the_fermi_level_per_eV_per_atom_of_its_element": {"Pd 4d": 1.22, "Pt 5d": 1.32}}, "ground_state": {"method": "r²SCAN", "program": "our DFT code", "energy_above_hull_meV_per_atom": 9, "magnetic_order": "ferromagnetic"}, "notes_on_the_results": {"notes": ["Within 1.5 eV of the Fermi level the density of states, per eV and atom and averaged over about 0.1 eV, is highest (1.93) at the lower end of that range. Within 1.5 eV of the Fermi level it is lowest (0.23) at +1.15 eV.", "The remaining notes are on the crystal's structure and ground state.", "DFT often gives a metal weak moments that the real one lacks, so this one's may not be real."]}, "run_times": {"this_property": ["Our DFT code, r²SCAN single point with density of states (16 atoms, 245 k-points, 1,296-point k-mesh for the density of states, spin-polarised): 76 s on 16 vCPUs (Intel Xeon)."]}}